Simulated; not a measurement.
{"formula": "Hf2Ti3Zn3", "space_group": "Pmmm", "property": "Bader charges", "method": {"name": "r²SCAN, with Bader's analysis of the density", "program": "our DFT code", "known_error": "In our tests on over 100 crystals, our DFT code's and VASP's mean charges of an element differed by 0.01 e in the median, and by about 0.3 e at most, in perchlorates, where our DFT code's match a calculation with all the electrons."}, "notes": ["Sites are numbered by element in the order of the structure's list, and are given only where an element's atoms differ by 0.05 e or more.", "A Bader charge is not an oxidation state: in a salt it's usually smaller, and in an alloy it also counts how the atoms share the space.", "Our own script averages the atoms' charges, and gives any maximum of the density on a bond between two like atoms of a non-metal or metalloid to those atoms.", "Electrons between the atoms, as in an electride, count as an atom's unless the density has a maximum there.", "The values leave out spin–orbit coupling.", "The remaining notes are on the crystal's structure and ground state.", "r²SCAN can give a metal moments that are too large, or that the real one lacks, and can choose the wrong order."], "values": {"mean_charges_e": {"Hf": 0.64, "Ti": 0.67, "Zn": -1.1}, "charges_of_unlike_sites_e": {"Ti1": 0.52, "Ti2": 0.75, "Zn1": -1.31, "Zn2": -1.09, "Zn3": -0.9}, "mean_basin_volumes_Å3": {"Hf": 18.2, "Ti": 14.0, "Zn": 19.6}}, "structure": {"cell": {"a": 4.117, "b": 4.139, "c": 8.051}, "sites": [["Hf", "2q", 0, 0, 0.2535], ["Ti", "1e", 0, 0.5, 0], ["Ti", "2t", 0.5, 0.5, 0.2607], ["Zn", "1b", 0.5, 0, 0], ["Zn", "1d", 0.5, 0, 0.5], ["Zn", "1g", 0, 0.5, 0.5]], "relaxed_in": "r²SCAN", "starting_structure": "a calculated one from the Alexandria database"}, "ground_state": {"method": "r²SCAN", "program": "our DFT code", "energy_above_hull_meV_per_atom": 56, "magnetic_order": "antiferromagnetic"}, "run_times": {"this_property": ["Our DFT code, r²SCAN single point with Bader charges (16 atoms, 350 k-points, spin-polarised): 74 s on 16 vCPUs (AMD EPYC)."]}}